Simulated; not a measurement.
{"formula": "HfMn6Sn6", "space_group": "P6/mmm", "property": "relaxed structure and formation energy", "method": {"name": "r²SCAN", "program": "dft", "known_error": "On magnetic metals in our tests, it missed measured formation enthalpies by 0.08 eV per atom and volumes by 2% on average. Its competing phases and elements may have used one too. Put on one zero, their energies agreed within 0.13 meV per atom in nine of ten, but about one magnetic run in fifty ended in another state."}, "notes": ["A learned potential took the relaxation's first steps, and DFT finished it. No distortion of lower symmetry was looked for, except any that an order of spins or orbitals brings, so the crystal may be unstable against one.", "The values with spin–orbit coupling rest on a further run, with no atom moved and the spins started along c. All the others leave it out.", "The hull is built from a list of measured and predicted phases of these elements, in the same method. Most of those were relaxed by a learned potential and then loosely by DFT, which in a few left the potential's cell as it was.", "In our tests the cohesive energies of 22 transition metals missed by 0.4 eV per atom on average, and a compound carries its elements' errors in proportion.", "The states at the Fermi level are averaged over about 0.1 eV.", "A label such as Sn1 counts that element's sites, in the structure's order.", "Our list of phases has no other structure of this formula, so none was compared.", "r²SCAN puts grey tin, the reference for Sn, about 0.1 eV per atom too far below white tin, the metal (against the real difference in Mehl et al., arXiv:2010.07168). So a metal's formation energy can be about 0.1 eV too high for each Sn atom, as our fit to measured intermetallics also finds, with a wide scatter. That changes its energy above the hull only where elemental Sn is a competing phase.", "r²SCAN can give a metal moments that are too large, or that the real one lacks, and can choose the wrong order.", "r²SCAN's large moments on Mn made several metals' volumes over 5% too large in our tests."], "values": {"formation_energy_eV_per_atom": -0.095, "energy_above_hull_meV_per_atom": 13, "cohesive_energy_eV_per_atom": 3.58, "band_gap_eV": 0.0, "states_at_fermi_level_per_eV_per_atom": 0.77, "unenhanced_sommerfeld_coefficient_mJ_per_K2_per_mol_of_atoms": 1.81, "density_g_per_cm3": 8.34, "volume_Å3_per_atom": 18.68, "magnetic_order": "antiferromagnetic", "kind_of_order_is_decided_in_this_method": true, "net_moment_μB_per_formula_unit": 0.0, "formation_energy_with_spin_orbit_eV_per_atom": -0.093, "band_gap_with_spin_orbit_eV": 0.0, "states_at_fermi_level_with_spin_orbit_per_eV_per_atom": 0.77, "dimensions_of_bonding": 3, "is_polar": false, "nearest_neighbours_Å": {"Mn–Sn": 2.75, "Hf–Sn": 2.99}, "neighbours": {"Hf": "8 Sn (2 at 2.99 and 6 at 3.20 Å)", "Mn": "6 Sn (2 at 2.75, 2 at 2.82 and 2 at 2.87 Å) and 4 Mn at 2.77 Å", "Sn1": "6 Mn at 2.75 Å, 3 Hf at 3.20 Å and 3 Sn at 3.20 Å", "Sn2": "6 Mn at 2.82 Å and 9 Sn (3 at 3.20 and 6 at 3.57 Å)", "Sn3": "6 Mn at 2.87 Å, 1 Hf at 2.99 Å and 7 Sn (1 at 3.14 and 6 at 3.57 Å)"}, "shortest_distances_of_other_pairs_Å": {"Hf–Mn": 3.56}, "lowest_mixture_of_other_formulas": [{"formula": "Mn3Sn2", "space_group": "Pnma", "share_of_atoms": 0.769, "formation_energy_eV_per_atom": -0.062, "structure_is_from": "the Materials Project"}, {"formula": "HfSn2", "space_group": "P6_222", "share_of_atoms": 0.231, "formation_energy_eV_per_atom": -0.264, "structure_is_from": "the Materials Project"}], "energy_above_that_mixture_meV_per_atom": 13}, "structure": {"cell": {"a": 5.544, "c": 9.123}, "sites": [["Hf", "1a", 0, 0, 0], ["Mn", "6i", 0.5, 0, 0.2449], ["Sn", "2c", "1/3", "2/3", 0], ["Sn", "2d", "1/3", "2/3", 0.5], ["Sn", "2e", 0, 0, 0.3279]], "relaxed_in": "r²SCAN", "before_relaxation": {"source": "a calculated one from the Materials Project", "space_group": "P6/mmm", "cell": {"a": 5.57, "c": 9.106}, "sites": [["Hf", "1a", 0, 0, 0], ["Mn", "6i", 0.5, 0, 0.2459], ["Sn", "2c", "1/3", "2/3", 0], ["Sn", "2d", "1/3", "2/3", 0.5], ["Sn", "2e", 0, 0, 0.3279]]}}, "measured": ["The measured ordered moment of its Mn atoms is 2.18 μB, at 2 K, by neutron diffraction (Mazet et al., Journal of Alloys and Compounds, 1999). The order that was measured isn't listed here, so this moment says nothing for or against the calculated order.", "An ordered moment that is measured by neutrons includes the orbital part, and in an antiferromagnet is lowered by zero-point fluctuations of the spins, while a calculated one is the spin within a sphere."], "notes_on_the_results": {"notes": ["The formation energy is relative to hcp Hf, antiferromagnetic δ-Mn (lower in r²SCAN than its usual form) and grey Sn.", "The relaxed crystal is itself among the listed phases, one from the Materials Project, and the Materials Project or the COD lists a sample in its space group."]}, "run_times": {"relaxation_and_ground_state": ["r²SCAN single point (13 atoms, 75 k-points, spin-polarised): 27 s on 4 vCPUs (AMD EPYC).", "r²SCAN relaxation, 4 runs (spin-polarised): from 21 s (13 atoms, 245 k-points, 8 steps) to 96 s (26 atoms, 98 k-points, 5 steps) on 16 vCPUs (AMD EPYC), summing to 3.3 min.", "r²SCAN single point, 4 runs (13 atoms, spin-polarised, light settings): from 19 s to 27 s (both of those: 245 k-points) on 4 vCPUs (AMD EPYC), summing to 92 s.", "r²SCAN single point, 14 runs (spin-polarised): from 11 s (13 atoms, 245 k-points, light settings) to 48 s (26 atoms, 144 k-points, light settings) on 16 vCPUs (AMD EPYC), summing to 5.5 min.", "r²SCAN single point with band energies (26 atoms, 243 k-points, bands at 57 k-points, spin-polarised): 62 s on 16 vCPUs (AMD EPYC).", "r²SCAN single point with density of states (26 atoms, 54 k-points, 432-point k-mesh for the density of states, spin-polarised): 28 s on 16 vCPUs (AMD EPYC).", "r²SCAN+SOC single point with density of states (26 atoms, 54 k-points, 432-point k-mesh for the density of states): 16 min on 16 vCPUs (AMD EPYC).", "Together these used 7.1 vCPU-hours."]}}